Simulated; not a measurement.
{"formula": "Sm3FeAlS7", "space_group": "P6_3", "property": "orbital make-up of the electronic states", "method": {"name": "r²SCAN, with Löwdin's projections of the states", "program": "our DFT code", "known_error": "In our tests on 61 crystals, our DFT code and VASP agreed within 0.05 eV on a centre and 1 point on a share nine times in ten, but another choice of orbitals often changes a share by 10 to 60% of itself, and typically moves a centre by 0.1 eV, or by 0.3 for an early metal's d and 0.7 for a metal's p."}, "notes": ["Our DFT code projects the states on free atoms' orbitals, made orthogonal by Löwdin's method, and our own script averages over energy, so counts and shares are approximate.", "A shell's centre is the mean energy of the middle 80% of its filled states, over all its element's atoms, and its marks are the means around their 10% and 90% points. Its count includes its share of the bonds, so a formally empty shell has one too.", "Energies are from the valence-band top, and states are counted down to −12 eV, or −17 for Sm 5d, Al 3p and S 3p. A shell may have gaps between its marks, so its centre is a mean and needn't be a level. Weight in a distant band can pull a mark far out, and the centre too.", "The shares of the highest filled and the lowest empty state are means over any states that are degenerate with them. Those within 0.3 eV can differ, since a flatter band nearby can outweigh that state.", "The rest of the states lies in shells that aren't named, such as most elements' outer s, or in no orbital, as between the atoms. Most metals' empty p shells aren't projected on, so their neighbours' counts and shares take in part of that weight.", "The d shell of Sm is wide enough to take in part of the neighbours' states, so its weight in the filled states can be too high.", "The remaining notes are on the crystal's structure and ground state.", "Sm is calculated as trivalent, with its 4f electrons held in the core, so their moment and levels are left out. Its PAW file is pslibrary's, regenerated with an added f projector that was set by agreement with VASP.", "Sm's empty 4f level may really lie below the conduction band, and narrow the gap.", "r²SCAN can choose the wrong magnetic order, or give one to a crystal that really has none."], "caution": "The crystal's structure or ground state is in some doubt; see the notes after the results.", "structure": {"cell": {"a": 9.79, "c": 6.169}, "sites": [["Sm", "6c", 0.1528, 0.377, 0], ["Fe", "2a", 0, 0, 0.3202], ["Al", "2b", "1/3", "2/3", 0.4231], ["S", "2b", "1/3", "2/3", 0.784], ["S", "6c", 0.0935, 0.5714, 0.2738], ["S", "6c", 0.0985, 0.2347, 0.5797]], "relaxed_in": "r²SCAN", "starting_structure": "a calculated one from the Materials Project"}, "values": {"filled_shells": {"Sm 5d": {"electrons_per_atom": 1.8, "centre_eV": null, "lower_mark_eV": null, "upper_mark_eV": -2.0}, "Fe 3d": {"electrons_per_atom": 6.4, "centre_eV": -3.24, "lower_mark_eV": -5.1, "upper_mark_eV": -0.5}, "Al 3p": {"electrons_per_atom": 1.6, "centre_eV": null, "lower_mark_eV": null, "upper_mark_eV": -2.8}, "S 3p": {"electrons_per_atom": 4.8, "centre_eV": -3.23, "lower_mark_eV": -5.2, "upper_mark_eV": -1.7}}, "shares_within_0.3_eV_of_the_valence_band_top_percent": {"Fe 3d": 75, "S 3p": 17, "Sm 5d": 5, "the rest": 3}, "shares_within_0.3_eV_of_the_conduction_band_bottom_percent": {"Fe 3d": 75, "S 3p": 10, "Sm 5d": 10, "the rest": 5}, "shares_of_the_highest_filled_state_percent": {"Fe 3d": 71, "S 3p": 23, "Sm 5d": 4, "the rest": 2}, "shares_of_the_lowest_empty_state_percent": {"Fe 3d": 71, "Sm 5d": 16, "S 3p": 9, "the rest": 5}}, "ground_state": {"method": "r²SCAN", "program": "our DFT code", "energy_above_hull_meV_per_atom": 3, "magnetic_order_without_4f_moments": "antiferromagnetic"}, "notes_on_the_results": {"notes": ["Part of Sm 5d lies far down, among the s bands, which pull its lower mark down to −12.4 eV, and can pull its centre too, which comes out at −4.42 eV, so neither is given as a value.", "Part of Al 3p lies far down, among the s bands, which pull its lower mark down to −13.1 eV, and can pull its centre too, which comes out at −7.47 eV, so neither is given as a value.", "The remaining notes are on the crystal's structure and ground state.", "A distortion to a lower symmetry strains the crystal by up to 0.5% and shifts atoms by up to 0.04 Å, which is averaged out in the structure that is given.", "Without a U, the gap in r²SCAN of a compound with moments on an open d shell can be several times too narrow."]}, "run_times": {"this_property": ["Our DFT code, r²SCAN single point with density of states (24 atoms, 80 k-points, 441-point k-mesh for the density of states, spin-polarised): 14 min on 16 vCPUs (AMD EPYC)."]}}